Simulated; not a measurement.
{"formula": "ZnZrTe2", "space_group": "Amm2", "property": "electric field gradients and quadrupole couplings", "method": {"name": "r²SCAN", "program": "dft", "known_error": "In our tests on 74 crystals, 83 quadrupole couplings of various elements lay typically 10% from the measured ones, and within 25% four times in five, though small ones can be far off."}, "notes": ["The gradients are for atoms at rest. Vzz is the tensor's principal value of largest size. A coupling is the size of eQVzz/h, for the isotope's tabulated quadrupole moment Q (Stone, IAEA, INDC(NDS)-0833, 2021). A site's number counts its element's sites in the structure's order.", "Spin–orbit coupling is left out, which can move the gradients at and beside Te. In our tests it moved some heavy elements' by next to nothing, and Bi's in Bi₂Se₃ by over half."], "caution": "Some of these results are doubtful; see the notes after them.", "structure": {"cell": {"a": 4.052, "b": 3.974, "c": 11.906}, "sites": [["Zn", "2a", 0, 0, 0], ["Zr", "2b", 0.5, 0, 0.1709], ["Te", "2a", 0, 0, 0.7656], ["Te", "2b", 0.5, 0, 0.4875]], "relaxed_in": "r²SCAN", "starting_structure": "a calculated one from the Alexandria database"}, "values": {"sites": {"Zn": {"Vzz_1e21_V_per_m2": 1.85, "asymmetry": 0.77, "Vzz_axis": "along b", "isotope": "67Zn", "quadrupole_coupling_size_MHz": 5.46, "highest_NQR_line_MHz": 1.5}, "Zr": {"Vzz_1e21_V_per_m2": 2.9, "asymmetry": 0.74, "isotope": "91Zr", "quadrupole_coupling_size_MHz": 12.4, "highest_NQR_line_MHz": 3.41}, "Te1": {"Vzz_1e21_V_per_m2": -3.58, "asymmetry": 0.03}, "Te2": {"Vzz_1e21_V_per_m2": 17.3, "asymmetry": 0.35}}}, "ground_state": {"method": "r²SCAN", "program": "dft", "energy_above_hull_meV_per_atom": 102, "magnetic_order": "none"}, "notes_on_the_results": {"notes": ["At Zr, Te1 and Te2, a coarser mesh of k-points may change the gradient by up to a quarter, or by 0.04 × 10²¹ V/m² where it is small."]}, "run_times": {"this_property": ["r²SCAN single point with electric field gradients, 2 runs (4 atoms): 27 s (4,200 k-points) and 64 s (10,584 k-points) on 16 vCPUs (Intel Xeon)."]}}